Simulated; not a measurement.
{"material": "amorphous SiO₂/largely crystalline HfO₂ with an oxide layer of Ce, at 3.6×10¹⁴ cations/cm²", "family": "thinner and thicker dipole layers between amorphous silica and largely crystalline hafnia", "design": {"dopant": "Ce", "codopant": null, "share": 50, "cations": 4}, "added_cations_1e14_per_cm2": {"Ce": 3.63}, "method": "Learned potentials made this structure. NEP89 quenched the two films, and PET-MAD relaxed them, and then, with every mass set to 25 u, melted the middle of the stack at 5000 K, held it at 3200 K for 4.5 ps, cooled it to 1400 K in 9 ps and then to 100 K, and relaxed it. r²SCAN at 500 eV (PAW, Γ point, dipole correction) then relaxed it for up to 12 steps, towards 0.12 eV/Å. Atoms tagged 0 stayed where the potentials put them, and those tagged 2 moved as one body. The undoped stacks' and crystalline oxides' values were calculated beforehand in the DFT code, with the same PAW files. A threshold shift is the vacuum step of a blank, which is the same stack with a layer of HfO₂, less this stack's. The blank's layer has as many cations as this one. What HSE06 adds to the blank is taken from a blank with eight. No cell was tested for whether bonds still join the silica to the hafnia.", "check_against_measurements": "At this dose the method failed its check. With La, Al and Y, mean shifts from the blank were 0.165 V off, where predicting no shift gives 0.166, though the three came out in the measured order. From the stack with no layer, which wasn't the check's zero, they were 0.05 V off. The measured values were interpolated or scaled from other doses, and the other elements and quantities are unchecked at this one. No measured shift was compared for Ce.", "limits": "There is no silicon channel, gate metal or fixed charge, and the layer was put at the interface by hand. The potentials have no explicit long-range electrostatics. PET-MAD's energies favour large dipoles more than r²SCAN's do, so it probably exaggerates differences between layers. The slab's free faces can set its gap. The melt's height is fixed by an assumed volume for each oxide, which the added thickness mostly repeats.", "note": "This is one small glass. Its step scatters from glass to glass by 0.6 to 1.2 V, depending on the layer, so only the mean of many is a prediction. A state's shares are as the DFT code divides it among the atoms, and another division would give other shares.", "zero_of_the_shifts": "The blank only adds HfO₂ to HfO₂, which should shift nothing, yet its vacuum step lies 0.21 ± 0.05 V from that of the stack with no layer, for an unknown cause. So the zero of these shifts is unsure by about that much, and those from the blank were mostly more negative than the measured ones.", "threshold_shift_of_all_cells_V": {"mean": -0.343, "standard_error": 0.061, "cells": 125, "mean_from_the_stack_with_no_layer": -0.133}, "r2SCAN": {"vacuum_step_hafnia_less_silica_eV": -0.689, "slab_gap_eV": 1.329, "highest_filled_state_shares": {"O": 0.95, "Si": 0.0, "Hf": 0.04, "Ce": 0.01}, "lowest_empty_state_shares": {"O": 0.04, "Si": 0.0, "Hf": 0.0, "Ce": 0.95}, "threshold_shift_V": -0.371, "largest_force_left_eV_per_angstrom": 0.108, "dopants": {"Ce": {"effective_coordination_number": 4.53, "oxygen_bond_angstrom": 2.197, "share_of_its_oxygens_on_Si": 0.26, "share_of_its_oxygens_on_Hf": 0.79}}, "Si_O_Si_bridges": 42, "oxygens_on_one_Si": 12, "O_O_bonds": 0}, "structure_from_the_learned_potentials": {"cell_angstrom": [10.5, 10.5, 28.0], "elements": "O O Si O O O O Si Si O O Si O O O Si O O Si Si Si O O Si O O O Si O O Si Si O O O O O Si Si O O O Si Si O O Si O O Si O O O O O O O O O Si O Si Si O O O O Si Si O O Si Hf O O O Hf Hf O O O Hf O Hf O Hf Hf O O Hf Hf O O O O Hf O O O O Hf Hf O Hf Hf O O O O O O O O O Hf Hf Hf Hf O O O O O Hf O O Hf O O O O Hf O O O Hf Hf O O O Hf O O O Ce O O O Ce Ce O O Ce O O O", "tags": "100010111010110001101101111100110011101101010001000101011110010100001000112212121111212222222122211212122112112211121222122111111112122211221221111111111111", "positions_angstrom": [[5.695, 4.66, 11.985], [0.514, 7.755, 8.008], [7.578, 5.099, 6.047], [5.448, 2.96, 7.401], [10.213, 10.302, 10.996], [6.96, 9.418, 5.829], [0.184, 5.67, 12.295], [7.911, 2.616, 10.972], [2.691, 0.5, 9.503], [1.35, 4.02, 5.462], [5.072, 7.126, 14.232], [0.034, 3.964, 6.447], [1.336, 1.378, 9.757], [1.76, 7.711, 13.976], [3.249, 5.728, 5.692], [6.077, 6.374, 8.3], [7.47, 6.648, 5.473], [9.877, 6.214, 9.821], [10.266, 1.112, 10.02], [3.808, 7.034, 6.457], [5.83, 4.55, 10.377], [9.581, 2.592, 14.709], [5.039, 7.69, 5.628], [9.853, 7.442, 15.596], [8.76, 7.552, 16.819], [7.88, 9.403, 10.225], [7.066, 1.269, 10.689], [7.144, 4.702, 12.72], [6.71, 7.757, 7.733], [0.316, 5.029, 7.638], [6.779, 10.495, 9.731], [5.128, 8.742, 14.218], [4.504, 6.445, 7.831], [2.979, 3.756, 7.534], [10.089, 8.894, 14.932], [3.113, 10.367, 10.99], [8.107, 5.741, 11.916], [4.164, 3.02, 8.358], [9.544, 6.368, 11.432], [8.505, 10.212, 12.879], [4.05, 3.232, 5.21], [2.011, 6.192, 9.413], [5.555, 2.891, 5.794], [8.853, 9.454, 11.514], [9.461, 0.794, 8.641], [3.743, 1.508, 8.766], [9.966, 0.881, 7.111], [5.37, 9.846, 10.06], [0.534, 10.145, 6.798], [2.902, 4.169, 5.942], [2.411, 9.718, 8.538], [6.069, 6.064, 9.855], [6.595, 4.036, 5.282], [2.956, 5.791, 11.882], [0.008, 2.388, 6.834], [3.947, 7.811, 10.564], [7.195, 3.72, 10.03], [1.55, 8.025, 11.297], [9.406, 7.97, 11.839], [0.559, 6.25, 8.649], [9.084, 4.483, 5.881], [4.37, 9.255, 11.142], [1.488, 8.949, 7.452], [4.549, 3.844, 9.698], [8.576, 0.774, 6.301], [6.12, 1.372, 5.619], [6.996, 5.216, 7.582], [7.029, 0.372, 6.555], [2.605, 6.904, 10.767], [2.605, 8.134, 6.566], [6.599, 0.377, 8.18], [6.583, 7.89, 6.109], [1.082, 2.579, 15.399], [3.128, 9.013, 19.203], [6.467, 5.52, 22.782], [1.548, 0.272, 20.976], [1.734, 5.52, 17.177], [2.659, 9.019, 21.258], [7.94, 2.5, 19.109], [9.325, 3.771, 20.778], [9.508, 6.204, 14.673], [1.81, 5.565, 13.44], [3.758, 9.373, 14.894], [9.727, 7.607, 18.708], [4.025, 2.022, 22.747], [4.774, 5.923, 15.781], [0.073, 0.269, 22.363], [4.078, 0.273, 20.782], [9.274, 2.022, 22.738], [2.662, 2.022, 21.267], [7.909, 5.52, 21.254], [9.272, 5.525, 22.734], [6.469, 9.015, 22.783], [1.058, 0.591, 14.378], [1.216, 2.021, 22.79], [5.324, 0.267, 22.367], [4.076, 3.769, 20.783], [0.408, 9.175, 18.382], [3.379, 7.076, 17.058], [6.795, 3.768, 20.976], [4.544, 7.258, 18.721], [5.322, 7.267, 22.361], [0.735, 7.19, 16.445], [5.323, 3.768, 22.368], [7.911, 2.019, 21.26], [1.613, 3.629, 13.847], [2.318, 3.502, 17.101], [1.546, 3.77, 20.977], [7.937, 4.011, 16.882], [8.03, 8.675, 19.016], [9.323, 7.269, 20.771], [6.795, 0.269, 20.973], [7.023, 4.875, 14.31], [2.802, 0.256, 17.276], [6.66, 3.997, 18.468], [0.07, 3.77, 22.366], [7.07, 8.804, 17.111], [2.659, 5.522, 21.261], [1.215, 5.523, 22.784], [9.327, 0.274, 20.776], [0.211, 5.788, 18.559], [4.073, 7.268, 20.777], [6.468, 2.017, 22.787], [4.274, 0.331, 18.726], [5.259, 2.194, 18.597], [5.307, 5.373, 19.157], [1.031, 0.613, 18.537], [0.226, 1.318, 16.88], [5.92, 7.025, 17.081], [2.861, 5.495, 15.271], [0.153, 4.332, 16.268], [0.07, 7.27, 22.358], [8.072, 5.322, 19.163], [1.542, 7.27, 20.966], [4.025, 9.018, 22.733], [7.909, 9.019, 21.253], [3.767, 3.634, 18.532], [5.041, 4.246, 16.938], [6.793, 7.269, 20.965], [1.217, 9.017, 22.783], [8.826, 4.377, 15.226], [9.274, 9.021, 22.728], [4.024, 5.523, 22.738], [2.779, 1.837, 19.192], [9.044, 0.419, 14.962], [2.798, 5.457, 18.985], [5.474, 9.264, 18.274], [4.979, 9.255, 12.638], [1.197, 9.356, 12.914], [2.178, 8.995, 16.178], [8.115, 10.479, 16.662], [9.488, 2.371, 10.665], [9.729, 3.652, 18.572], [7.793, 3.188, 12.49], [0.224, 2.109, 19.448], [6.381, 9.22, 15.128]]}, "structure_after_r2SCAN": {"cell_angstrom": [10.5, 10.5, 28.0], "elements": "O O Si O O O O Si Si O O Si O O O Si O O Si Si Si O O Si O O O Si O O Si Si O O O O O Si Si O O O Si Si O O Si O O Si O O O O O O O O O Si O Si Si O O O O Si Si O O Si Hf O O O Hf Hf O O O Hf O Hf O Hf Hf O O Hf Hf O O O O Hf O O O O Hf Hf O Hf Hf O O O O O O O O O Hf Hf Hf Hf O O O O O Hf O O Hf O O O O Hf O O O Hf Hf O O O Hf O O O Ce O O O Ce Ce O O Ce O O O", "tags": "100010111010110001101101111100110011101101010001000101011110010100001000112212121111212222222122211212122112112211121222122111111112122211221221111111111111", "positions_angstrom": [[5.681, 4.584, 11.951], [0.514, 7.755, 8.008], [7.578, 5.099, 6.047], [5.448, 2.96, 7.401], [10.21, 10.246, 10.976], [6.96, 9.418, 5.829], [0.201, 5.534, 12.126], [7.962, 2.589, 11.018], [2.705, 0.485, 9.506], [1.35, 4.02, 5.462], [5.008, 6.741, 13.962], [0.034, 3.964, 6.447], [1.346, 1.35, 9.766], [1.842, 7.302, 13.858], [3.249, 5.728, 5.692], [6.077, 6.374, 8.3], [7.47, 6.648, 5.473], [9.834, 6.177, 9.757], [10.282, 1.074, 10.029], [3.808, 7.034, 6.457], [5.864, 4.513, 10.349], [9.553, 1.986, 14.401], [5.039, 7.69, 5.628], [9.802, 6.919, 15.302], [8.715, 7.016, 16.526], [7.913, 9.353, 10.132], [7.125, 1.232, 10.723], [7.094, 4.742, 12.707], [6.71, 7.757, 7.733], [0.316, 5.029, 7.638], [6.806, 10.475, 9.727], [5.139, 8.338, 14.076], [4.504, 6.445, 7.831], [2.979, 3.756, 7.534], [10.001, 8.392, 14.653], [3.137, 10.29, 10.951], [8.058, 5.771, 11.898], [4.164, 3.02, 8.358], [9.534, 6.29, 11.364], [8.409, 10.032, 12.81], [4.05, 3.232, 5.21], [2.043, 6.104, 9.298], [5.555, 2.891, 5.794], [8.859, 9.371, 11.439], [9.461, 0.794, 8.641], [3.743, 1.508, 8.766], [9.966, 0.881, 7.111], [5.412, 9.812, 10.084], [0.534, 10.145, 6.798], [2.902, 4.169, 5.942], [2.411, 9.718, 8.538], [6.1, 6.032, 9.849], [6.595, 4.036, 5.282], [3.0, 5.576, 11.692], [0.008, 2.388, 6.834], [3.98, 7.719, 10.452], [7.241, 3.68, 10.062], [1.589, 7.86, 11.15], [9.47, 7.9, 11.749], [0.559, 6.25, 8.649], [9.084, 4.483, 5.881], [4.366, 9.157, 11.08], [1.488, 8.949, 7.452], [4.573, 3.833, 9.686], [8.576, 0.774, 6.301], [6.12, 1.372, 5.619], [6.996, 5.216, 7.582], [7.029, 0.372, 6.555], [2.673, 6.762, 10.651], [2.605, 8.134, 6.566], [6.599, 0.377, 8.18], [6.583, 7.89, 6.109], [1.057, 2.075, 15.076], [2.983, 8.403, 18.8], [6.359, 4.899, 22.447], [1.44, -0.349, 20.641], [1.699, 4.932, 16.848], [2.551, 8.398, 20.923], [7.848, 1.874, 18.764], [9.217, 3.15, 20.442], [9.441, 5.665, 14.397], [1.849, 5.202, 13.227], [3.868, 8.919, 14.931], [9.675, 6.975, 18.408], [3.917, 1.401, 22.411], [4.924, 5.319, 15.393], [-0.036, -0.352, 22.028], [3.97, -0.348, 20.447], [9.165, 1.401, 22.402], [2.554, 1.401, 20.932], [7.801, 4.898, 20.919], [9.164, 4.904, 22.398], [6.36, 8.394, 22.448], [1.15, 0.159, 14.18], [1.108, 1.399, 22.455], [5.216, -0.355, 22.032], [3.967, 3.148, 20.448], [0.313, 8.577, 18.043], [3.35, 6.445, 16.787], [6.686, 3.146, 20.64], [4.505, 6.576, 18.434], [5.214, 6.646, 22.025], [0.691, 6.602, 16.118], [5.215, 3.147, 22.033], [7.803, 1.398, 20.925], [1.483, 3.249, 13.57], [2.242, 2.931, 16.753], [1.437, 3.149, 20.642], [7.89, 3.295, 16.488], [7.958, 8.039, 18.738], [9.214, 6.648, 20.436], [6.687, -0.353, 20.638], [6.852, 4.735, 14.304], [2.671, -0.265, 16.988], [6.608, 3.353, 18.089], [-0.038, 3.149, 22.031], [7.003, 8.217, 16.915], [2.551, 4.901, 20.925], [1.107, 4.901, 22.449], [9.219, -0.347, 20.44], [0.156, 5.188, 18.221], [3.965, 6.646, 20.441], [6.36, 1.395, 22.451], [4.192, -0.258, 18.414], [5.168, 1.567, 18.262], [5.226, 4.706, 18.829], [0.918, 0.032, 18.236], [0.085, 0.824, 16.603], [5.899, 6.414, 16.8], [2.956, 4.941, 14.949], [0.053, 3.784, 15.954], [-0.038, 6.648, 22.023], [7.988, 4.692, 18.793], [1.434, 6.649, 20.631], [3.917, 8.397, 22.398], [7.801, 8.398, 20.917], [3.709, 3.03, 18.214], [4.983, 3.644, 16.602], [6.685, 6.648, 20.63], [1.109, 8.396, 22.448], [8.807, 3.785, 14.876], [9.166, 8.399, 22.393], [3.915, 4.901, 22.403], [2.682, 1.252, 18.868], [8.913, -0.081, 14.967], [2.721, 4.843, 18.662], [5.369, 8.635, 18.017], [4.916, 9.043, 12.588], [1.132, 8.977, 12.86], [2.283, 8.314, 16.134], [7.962, 9.983, 16.643], [9.531, 2.331, 10.718], [9.667, 3.031, 18.251], [7.874, 3.25, 12.542], [0.136, 1.495, 19.181], [6.486, 8.713, 14.903]]}, "run_times": ["melt and quench of 2 cells with the learned potential PET-MAD, 64 runs (156 atoms): 2,606 to 5,207 s each on 4 vCPUs (AMD EPYC, Intel Xeon).", "r²SCAN relaxation, 128 runs (156 atoms): 310 to 4,120 s each on 16 vCPUs (AMD EPYC, Intel Xeon).", "HSE06 single point, 4 runs (156 atoms): 414 to 1,351 s each on 16 vCPUs (AMD EPYC)."]}